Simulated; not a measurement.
{"formula": "Sc4AgAu5", "space_group": "P4/mmm", "property": "Mössbauer parameters", "of": {"nucleus": "197Au"}, "method": {"name": "r²SCAN", "program": "dft", "known_error": "Those of linear gold(I) were 11 to 38% too small, and those of square-planar gold(III) up to 1.9 mm/s off, most of all where the measured one is near zero."}, "notes": ["Spin–orbit coupling is left out, which can move the gradients at and beside Au. In our tests it moved some heavy elements' by next to nothing, and Bi's in Bi₂Se₃ by over half.", "The line was fitted to shifts from −1.47 to +2.45 mm/s, so one outside that range may be further off."], "caution": "Some of these results are doubtful; see the notes after them.", "values": {"sites": {"Au1": {"isomer_shift_mm_per_s": null, "quadrupole_splitting_mm_per_s": -0.31, "Vzz_1e21_V_per_m2": -2.93, "asymmetry": 0, "Vzz_axis": "along c"}, "Au2": {"isomer_shift_mm_per_s": null, "quadrupole_splitting_mm_per_s": -0.66, "Vzz_1e21_V_per_m2": -6.25, "asymmetry": 0, "Vzz_axis": "along c (towards a neighbouring Au)"}, "Au3": {"isomer_shift_mm_per_s": null, "quadrupole_splitting_mm_per_s": 0.14, "Vzz_1e21_V_per_m2": 1.31, "asymmetry": 0, "Vzz_axis": "along c"}}}, "structure": {"cell": {"a": 3.396, "c": 16.42}, "sites": [["Sc", "2g", 0, 0, 0.1903], ["Sc", "2g", 0, 0, 0.3973], ["Ag", "1a", 0, 0, 0], ["Au", "1d", 0.5, 0.5, 0.5], ["Au", "2h", 0.5, 0.5, 0.0968], ["Au", "2h", 0.5, 0.5, 0.2967]], "relaxed_in": "r²SCAN", "starting_structure": "a calculated one from the Alexandria database"}, "ground_state": {"method": "r²SCAN", "program": "dft", "energy_above_hull_meV_per_atom": 51, "magnetic_order": "none"}, "notes_on_the_results": {"notes": ["The parameters are for atoms at rest. Velocities are for the γ ray of 77.3 keV. The splitting has the sign of eQVzz, for the ground level's tabulated quadrupole moment Q of +547 mb (Stone, IAEA, INDC(NDS)-0833, 2021). A site's number counts its element's sites in the structure's order.", "At Au1 the isomer shift comes out as +5.60 mm/s.", "At Au1, a coarser mesh of k-points changes the quadrupole splitting by 0.02 mm/s.", "At Au2 the isomer shift comes out as +4.88 mm/s.", "At Au3 the isomer shift comes out as +5.49 mm/s.", "By Löwdin's projections in the DFT code, Au1's d orbitals hold 9.60 electrons, and dxy + dx²−y² − (dxz + dyz)/2 − dz² is 0.00, with z along the axis of Vzz; Au2's d orbitals hold 9.66 electrons, and dxy + dx²−y² − (dxz + dyz)/2 − dz² is 0.00, with z along the axis of Vzz; Au3's d orbitals hold 9.61 electrons, and dxy + dx²−y² − (dxz + dyz)/2 − dz² is −0.01, with z along the axis of Vzz. These counts move charge from anions to cations, so they compare only between sites with like neighbours, and to about 0.03 electron. A positive imbalance makes Vzz more positive, but uneven p orbitals, which aren't counted, often outweigh it.", "The isomer shift is against a source in Pt, from the density at the nucleus by a straight line that is fitted to the measured shifts of 12 sites. It misses those by nearly a fifth of their range, so the shift isn't given as a value."]}, "run_times": {"this_property": ["r²SCAN single point with electric field gradients (10 atoms, 2,166 k-points): 4.4 min on 4 vCPUs (Intel Xeon).", "r²SCAN single point with electric field gradients on a coarser k-mesh as a check (10 atoms, 1,014 k-points): 1.8 min on 4 vCPUs (Intel Xeon).", "r²SCAN single point (10 atoms, 484 k-points): 42 s on 4 vCPUs (Intel Xeon).", "Together these used 28 vCPU-minutes."]}}